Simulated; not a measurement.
{"formula": "ScMgRh", "space_group": "Pnma", "property": "optical response and colour of a metal", "method": {"name": "r²SCAN", "program": "dft", "known_error": "In our tests on 21 metals, its reflectance near 633 nm missed the measured one by 4 percentage points in the median, but by 19 to 28 in copper, TiN and AuAl₂, and in an earlier test by 38 in VN."}, "notes": ["The spectrum is that of independent particles, without local fields or spin–orbit coupling. The free electrons' damping isn't calculated, but taken as 0.1 eV. The transitions between bands are smeared by 0.1 eV, and their lifetimes, which would smooth peaks and dips, are left out.", "A reflectance is a flat surface's at normal incidence, and the colour is that of its mirror reflection in daylight. They and ε are means over polarisations. The film is free-standing and has that mean ε, and the sunlight is AM1.5G. The sphere is far smaller than the wavelength, and a value for a range is a mean over photon energy.", "The lowest plasmon is taken as the first energy at which ε₁ rises through zero with an ε₂ under 2, or under 5 if that zero is sharp. The strongest peak of energy loss can lie far higher. Over 8 eV ε₁ often grazes zero, so the plasmon can be many eV wide, and another zero could have counted. Its energy hasn't been tested against measurement."], "structure": {"cell": {"a": 6.647, "b": 3.95, "c": 8.349}, "sites": [["Sc", "4c", 0.034, 0.25, 0.1707], ["Mg", "4c", 0.1408, 0.25, 0.5578], ["Rh", "4c", 0.2408, 0.25, 0.865]], "relaxed_in": "r²SCAN", "starting_structure": "a calculated one from the Alexandria database"}, "values": {"unscreened_plasma_energy_of_free_electrons_eV": 3.9, "least_unscreened_plasma_energy_over_polarisations_eV": 3.71, "polarisation_of_plasmon_and_onset": "along b", "lowest_plasmon_eV": 11.71, "interband_onset_eV": null, "reflectance_percent": {"450 nm": 52, "550 nm": 57, "633 nm": 59, "650 nm": 59}, "permittivity_at_633_nm": {"ε1": -4.7, "ε2": 21}, "interband_ε2": {"0.5 eV": 51, "0.75 eV": 41, "1 eV": 42, "1.25 eV": 36, "1.5 eV": 27, "2 eV": 20, "3 eV": 13, "5 eV": 6.4}, "plasmonic_quality_−ε1/ε2_at_633_nm": 0.23, "colour_CIELAB": {"L*": 80, "a*": 1, "b*": 5, "C*": 5}, "sunlight_absorbed_by_an_opaque_piece_percent": 39, "daylight_through_a_10_nm_film_percent": 25, "width_of_hyperbolic_range_eV": 0.0, "absorption_of_a_small_sphere_in_water_um2_per_um3": {"400 to 700 nm": 17, "700 to 1350 nm": 4.8}, "mean_interband_ε2_from_800_to_2500_nm": 39}, "ground_state": {"method": "r²SCAN", "program": "dft", "energy_above_hull_meV_per_atom": 94, "magnetic_order": "none"}, "notes_on_the_results": {"notes": ["The free electrons' plasma energy is 3.90 eV (3.7 along a, 4.2 along b and 3.7 along c). The plasmon is given for light polarised along b, where the crystal conducts best. That polarisation's ε₁ first rises through zero at 0.76 eV, but with an ε₂ of 36 that is too damped to count as a plasmon. The lowest zero that is sharp, or has little loss, is the plasmon at 11.71 eV.", "For light polarised along b, the ε₂ of the transitions between bands is already over 1 at 0.3 eV, the lowest energy that is looked at, so no onset is given. A clear window, in which it stays under 1 just above the plasmon, is looked for only where the plasmon lies under 5 eV.", "At 633 nm, depending on the polarisation, it reflects 56% along a, 63% along b and 58% along c, a contrast of 6 points by the unrounded values.", "The absorption of a small sphere of it in water has no strong, clear peak between 0.5 and 5 eV, but rises to 84 μm² per μm³ by 5 eV. The sphere's plasmon needs ε₁ near −3.5 and a small ε₂.", "From 0.76 eV to 1.37 eV, ε₁ is negative for one polarisation and positive for another. But to count as hyperbolic it has to be larger in size than ε₂ in both, and no such range is 0.05 eV wide. Within that stretch it comes nearest at 0.88 eV, where ε is −5.1 + 47i along a, 4.3 + 39i along b and −4.7 + 41i along c."]}, "run_times": {"this_property": ["r²SCAN single point with independent-particle optics (12 atoms, 280 k-points, 140-point k-mesh for the optics, 185 bands, k·p interpolation between the k-points): 2.2 min on 4 vCPUs (Intel Xeon)."]}}